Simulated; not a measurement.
{"formula": "Ba7Sb4O", "space_group": "C2/m", "property": "Mössbauer parameters", "of": {"nucleus": "121Sb"}, "method": {"name": "r²SCAN+rVV10", "program": "dft", "known_error": "In our tests its isomer shifts missed 16 measured ones by 0.5 mm/s on average, and its quadrupole couplings missed 83 measured ones of various elements, three of them Sb's, by 10% in the median."}, "notes": ["The parameters are for atoms at rest. Velocities are for the γ ray of 37.13 keV. The coupling is eQVzz, for the ground level's tabulated quadrupole moment Q of −543 mb (Stone, IAEA, INDC(NDS)-0833, 2021). A site's number counts its element's sites in the structure's order.", "The isomer shift is against InSb, from the density at the nucleus by a straight line that is fitted to the measured shifts of 16 sites. In our tests that line put InSb itself at +0.47 mm/s, and not at zero. How well it ranks similar crystals hasn't been tested.", "Spin–orbit coupling is left out, which can move the gradients at and beside Sb. In our tests it moved some heavy elements' by next to nothing, and Bi's in Bi₂Se₃ by over half.", "The remaining notes are on the crystal's structure and ground state.", "The gap in r²SCAN+rVV10 is typically 20 to 30% too narrow, by our tests."], "structure": {"cell": {"a": 18.026, "b": 5.741, "c": 12.32, "beta": 127.79}, "sites": [["Ba", "2a", 0, 0, 0], ["Ba", "4i", 0.1411, 0, 0.5372], ["Ba", "4i", 0.2906, 0, 0.1388], ["Ba", "4i", 0.4304, 0, 0.7596], ["Sb", "4i", 0.0808, 0, 0.7863], ["Sb", "4i", 0.2219, 0, 0.3361], ["O", "2b", 0, 0.5, 0]], "relaxed_in": "r²SCAN+rVV10", "starting_structure": "a calculated one from the Alexandria database"}, "values": {"sites": {"Sb1": {"isomer_shift_mm_per_s": 1.19, "quadrupole_coupling_mm_per_s": -1.37, "Vzz_1e21_V_per_m2": 3.13, "asymmetry": 0.52, "Vzz_axis": "towards a neighbouring Ba"}, "Sb2": {"isomer_shift_mm_per_s": 1.14, "quadrupole_coupling_mm_per_s": -1.92, "Vzz_1e21_V_per_m2": 4.38, "asymmetry": 0.73, "Vzz_axis": "towards a neighbouring Ba"}}, "mean_isomer_shift_mm_per_s": 1.16}, "ground_state": {"method": "r²SCAN+rVV10", "program": "dft", "energy_above_hull_meV_per_atom": 106, "magnetic_order": "none"}, "notes_on_the_results": {"notes": ["By Löwdin's projections, Sb1's valence shell holds 1.55 s and 4.07 p electrons, of which the p orbital along the axis of Vzz holds 1.35 electrons, and the two across it 1.36 each on average; Sb2's valence shell holds 1.52 s and 4.00 p electrons, of which the p orbital along the axis of Vzz holds 1.33 electrons, and the two across it 1.34 each on average. These counts move charge from anions to cations, so they compare only between sites with like neighbours, and to about 0.03 electron. In our tests an imbalance of under 0.2 electron followed the gradient poorly. In a few test crystals an s electron was worth about −19 mm/s of shift, and a p electron +1."]}, "run_times": {"this_property": ["r²SCAN+rVV10 single point with electric field gradients (12 atoms, 81 k-points): 15 s on 16 vCPUs (AMD EPYC).", "r²SCAN+rVV10 single point (12 atoms, 81 k-points): 17 s on 16 vCPUs (AMD EPYC).", "Together these used 8.5 vCPU-minutes."]}}